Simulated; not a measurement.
{"formula": "CeIn3", "space_group": "Pm-3m", "property": "a calculation that gave no result", "of": "relaxed structure and ground state", "method": {"name": "MS2", "program": "VASP 6.6.1", "in_general": "The crystal is relaxed with density functional theory in VASP, a plane-wave PAW code, using MS2, a meta-GGA functional, with spin. DFT starts from a learned potential's guess (PET-MAD or PET-OMat) where that lies near the starting structure, and from the starting structure too where the guess goes far. A few collinear magnetic orders are tried wherever a moment survives, and the relaxation keeps the starting symmetry unless such an order lowers it. All this is at 0 K, for perfectly ordered crystals, without zero-point energy, spin–orbit coupling, a Hubbard U or long-range dispersion forces. VASP gives the energies, forces and stresses, and our own optimiser moves the atoms and the cell, with the stress corrected for the finite cutoff. In our tests, runs on one structure settled in states up to 0.17 eV per atom apart, and volumes were up to 8% too small."}, "notes": ["Its times may leave out other runs that it had begun."], "structure": {"relaxed_in": null, "starting_structure": "a measured one from the Crystallography Open Database", "before_relaxation": {"space_group": "Pm-3m", "cell": {"a": 4.691}, "sites": [["Ce", "1a", 0, 0, 0], ["In", "3c", 0, 0.5, 0.5]]}}, "notes_on_the_results": {"notes": ["The electrons settled in another state when the bands were calculated."]}, "run_times": {"this_calculation": ["VASP, MS2 single point, 7 runs (light settings): from 68 s (4 atoms, 256 k-points) to 15 min (8 atoms, 128 k-points, spin-polarised) on 4 vCPUs (AMD EPYC), summing to 54 min.", "VASP, MS2 single point, 3 runs (8 atoms, 216 k-points, spin-polarised): 9.3 to 27 min each on 16 vCPUs (AMD EPYC), summing to 49 min.", "The learned potential PET-OMat, finite-difference Hessian to precondition DFT's relaxation, 5 runs: from 8 s (4 atoms) to 12 s (8 atoms) on 4 vCPUs, summing to 44 s.", "VASP, MS2 relaxation, unconverged (4 atoms, 256 k-points, spin-polarised, 26 steps): 20 min on 4 vCPUs (AMD EPYC).", "VASP, MS2 relaxation (4 atoms, 256 k-points, spin-polarised, 3 steps): 5.1 min on 4 vCPUs (AMD EPYC).", "VASP, MS2 relaxation, 3 runs (spin-polarised, 3 steps): from 5.8 min (4 atoms, 1,024 k-points) to 50 min (8 atoms, 216 k-points) on 16 vCPUs, summing to 77 min.", "VASP, MS2 single point with band energies, 3 runs (8 atoms, 216 k-points, bands at 69 k-points, spin-polarised): 9.8 to 16 min each on 16 vCPUs, summing to 36 min.", "Together these used 49 vCPU-hours."]}}